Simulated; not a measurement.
{"formula": "Zr3Fe3GaGe2", "space_group": "P-62m", "property": "magnetocrystalline anisotropy and orbital moments", "method": {"name": "r²SCAN with spin–orbit coupling, in the projected form, by second variation, summed by tetrahedra, without the spins' canting", "program": "dft", "known_error": "On 20 ferromagnetic metals in our tests, given their measured structures and orders, it had the measured easy direction for 16 and the anisotropy constant within a factor of two for 10, but another order can reverse its sign. r²SCAN has no unique form for spins that can tilt. On 60 random magnets with small cells, in the DFT code but with smearing, older PAW data and coarser k-meshes, the spin–orbit part in its multicollinear form, which we trust less, differed from the projected form's by a median of 21%, and had the other sign for 6."}, "notes": ["The anisotropy is for 0 K, and includes the dipolar energy. We haven't tested the orbital moments against measurements.", "The remaining notes are on the crystal's structure and ground state.", "r²SCAN puts the magnetic metals Cr, Fe and Co too low in energy beside many of their compounds, so one that has been made can seem unstable, most of all where that element is among its competing phases.", "A non-collinear magnetic order, of which none was calculated, may be lower.", "r²SCAN can give a metal moments that are too large, or that the real one lacks, and can choose the wrong order."], "caution": "The crystal's structure or ground state is in some doubt; see the notes after the results.", "values": {"anisotropy_constant_MJ_per_m3": 0.48, "anisotropy_energy_meV_per_magnetic_atom": 0.15, "easy_axis": "a", "hard_axis": "c", "direction_is_clear_of_the_k_point_error": true, "orbital_moments_μB": {"spins along a": {"Zr": -0.002, "Fe": 0.074, "Ga": -0.003}, "spins along [120]": {"Zr": -0.008, "Fe": 0.074, "Ga": -0.003}}}, "structure": {"cell": {"a": 6.752, "c": 3.732}, "sites": [["Zr", "3f", 0.4112, 0, 0], ["Fe", "3g", 0.7544, 0, 0.5], ["Ga", "1a", 0, 0, 0], ["Ge", "2d", "1/3", "2/3", 0.5]], "relaxed_in": "r²SCAN", "starting_structure": "a calculated one, made by putting other elements into a structure from the Materials Project or the Crystallography Open Database and relaxing it with the learned potential PET-OMat"}, "ground_state": {"method": "r²SCAN", "program": "dft", "energy_above_hull_meV_per_atom": 51, "magnetic_order": "antiferromagnetic"}, "notes_on_the_results": {"notes": ["In the calculated order, spins are parallel out to 3.73 Å, and opposed in 2/3 of the Fe–Fe pairs at 4.50 Å and in none at 4.71 Å. The real crystal's pattern can be another.", "Spin–orbit coupling is added to the collinear state by second variation. In r²SCAN the spin moments within atomic spheres are Zr ±0.16 and ±0.03; Fe ±2.80 and ±2.71; Ga ±0.06 μB.", "The easiest direction is a. Spins along [120] cost 0.148 meV per magnetic atom more, and along c, the hardest, 0.208. The barrier between the first two is K = 0.48 MJ/m³, to within about 0.02 from the k-points and how they are summed. The order has less symmetry than the crystal, and this is for the domain whose spins are reversed by the shortest step along [110] and kept by that along a.", "In meV per magnetic atom, the energy along [120] less that along a is made of +0.129 from spin–orbit coupling in second variation with smearing, −0.012 from removing the smearing and +0.030 from the dipolar fields between the atoms (without a sample's shape). Half the change in each element's spin–orbit energy is Zr −0.001, Fe +0.126, Ga +0.011, Ge −0.012. That splits what two elements cause together equally between them, and would add up to the first part if second order were exact.", "Orbital moments are means over a site's atoms, projected on orthogonalised (Löwdin) atomic orbitals, in second variation, and positive where parallel to the atom's spin.", "The dipolar part is summed over the spin density of the run without spin–orbit coupling. It leaves out each atom's field on itself, taking an atom to be all the points that lie nearest to it. With touching spheres as the atoms, it would be +0.031 meV per magnetic atom, in place of +0.030.", "In its projected form, r²SCAN sees the spin density only along the direction that is being tested, so a tilt of the spins away from that direction has no exchange field. Symmetry lets the spins cant when they lie along some of these directions. The projected form leaves out the energy of that canting, which can exceed the whole anisotropy, and reverse its sign.", "The finest k-mesh has 1,296 points. The directions' energies are summed on it by tetrahedra, which have no smearing but converge more slowly with the k-mesh. The density, the spin and orbital moments and the elements' shares have a Gaussian smearing of 0.1 eV. The PAW data and the cutoff, of 561 eV, are the defaults of the DFT code.", "The remaining notes are on the crystal's structure and ground state.", "In its magnetic order, a distortion shifts atoms by up to 0.04 Å, which is averaged out in the structure that is given."]}, "run_times": {"this_property": ["r²SCAN single point (18 atoms, 162 k-points, spin-polarised): 53 s on 8 vCPUs (Intel Xeon).", "NumPy and SciPy, dipolar sum over the spin density: 9 s on 8 vCPUs (Intel Xeon).", "r²SCAN single point with force-theorem magnetic anisotropy, continued from the converged state (18 atoms, 162 k-points, 1,296-point k-mesh for the non-self-consistent bands, spin-polarised): 13 min on 8 vCPUs (Intel Xeon).", "Together these used 1.9 vCPU-hours."]}}